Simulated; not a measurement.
{"formula": "V3Al", "space_group": "Fm-3m", "property": "Bader charges", "method": {"name": "r²SCAN, with Bader's analysis of the density", "program": "our DFT code", "known_error": "In our tests on over 100 crystals, our DFT code's and VASP's mean charges of an element differed by 0.01 e in the median, and by about 0.3 e at most, in perchlorates, where our DFT code's match a calculation with all the electrons."}, "notes": ["A Bader charge is not an oxidation state: in a salt it's usually smaller, and in an alloy it also counts how the atoms share the space.", "Our own script averages the atoms' charges, and gives any maximum of the density on a bond between two like atoms of a non-metal or metalloid to those atoms.", "The remaining notes are on the crystal's structure and ground state.", "In an intermetallic compound, boride, carbide or silicide of a transition metal, the gap in r²SCAN can be too wide as well as too narrow.", "r²SCAN can choose the wrong magnetic order, or give one to a crystal that really has none."], "values": {"mean_charges_e": {"V": 0.09, "Al": -0.28}, "mean_basin_volumes_Å3": {"V": 14.0, "Al": 14.9}}, "structure": {"cell": {"a": 6.103}, "sites": [["V", "4a", 0, 0, 0], ["V", "8c", 0.25, 0.25, 0.25], ["Al", "4b", 0.5, 0.5, 0.5]], "relaxed_in": "r²SCAN", "starting_structure": "a calculated one from the Alexandria database"}, "ground_state": {"method": "r²SCAN", "program": "our DFT code", "energy_above_hull_meV_per_atom": 0, "magnetic_order": "antiferromagnetic"}, "run_times": {"this_property": ["Our DFT code, r²SCAN single point with Bader charges (4 atoms, 9×9×9 k-mesh, spin-polarised): 20 s on 4 vCPUs (Intel Xeon)."]}}